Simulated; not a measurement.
{"property": "adsorption energy", "adsorbate": "O2", "adsorbate_name": "oxygen", "adsorbate_formula": "O2", "surface": "bare NiO(100)", "series": ["Adsorption of oxidants on bare NiO(100), changing the oxidant", "Adsorption of O2 on bare oxides, changing the oxide"], "definition": "The energy of the slab with one adsorbate, less those of the relaxed clean slab and the free adsorbate, so that a negative one means binding. It has no zero-point, thermal or spin–orbit term.", "method": "Plane-wave PAW DFT, with a dipole correction and Gaussian smearing of 0.01 eV, extrapolated to none. r²SCAN+rVV10 relaxed the slabs at a cutoff of 570 eV with the Γ point. rev-vdW-DF2, RPBE-D3 and HSE06-D3 are self-consistent single points on those structures, at 510 eV. D3 is the dftd3 library's, with zero damping for RPBE and Becke–Johnson damping for HSE06. The free adsorbate is in a box, at Γ. The DFT code's cutoffs are the middle of a smooth edge, and its single points have its search for lower electronic states. Its runs with the adsorbate are spin-polarised, with a free moment.", "slab": "The slab was cut from the bulk crystal, with 3 planes, of which the lowest is held. Its (111) planes of Ni have opposed moments, and the lattice is cubic, at that state's relaxed volume. Its back is bare and relaxed. Its cell has 48 Ni and 48 O, and one adsorbate on one side, which is 0.73 per nm².", "search": "The learned potential PET-MAD with D3 and another learned potential proposed poses from 208 starts and 24 further moves. DFT took a few steps in 9 trials, and went on to relax 6. The search was for the whole molecule, and didn't look for its reactions, whose products may lie much lower. Starts were put in contact, so a barrier may lie between the gas and a structure here.", "known_errors": "Against 25 measured energies of small molecules on bare MgO, TiO₂ and ZnO, r²SCAN+rVV10 passed our check. It missed them by 0.12 eV on average (20% of their mean), always binding too strongly, and changes between like cases by 0.08 eV (23%). The other methods' errors in the energies were 9% in rev-vdW-DF2, 17% in RPBE-D3, 24% in HSE06-D3 and 19% in ωB97M-V. None of those adsorbates was a radical or a reactive fragment, so this case counts as unchecked. In 76 adsorptions of molecules on silicon and, less often, its oxide and nitride, mostly weak ones, the mean differences from our values corrected to CCSD(T) were 8% (0.05 eV) for r²SCAN+rVV10, 10% for rev-vdW-DF2, 12% for ωB97M-V, 15% for RPBE-D3 and 17% for HSE06-D3. In 70 random cases, two searches that were at least as thorough as this one differed by over 0.05 eV in five (by up to 1.2 eV, or about 50%), and in a sixth only one of them found a minimum with the molecule whole. So a lower structure is missed in a few per cent or more. In 25 cases, 1.3 to 2 times the area moved the energy by 0.02 eV on average (1%), and 0.19 at most. In 27 cases on nine crystalline faces, a slab half as thick again moved it by 0.01 eV on average (1%) and 0.08 at most, but on rutile TiO₂(110) the thickness moved it by up to 0.3 eV (12%).", "notes": ["No Hubbard U is applied to Ni."], "adsorption_energy_eV": {"r²SCAN+rVV10": -0.51, "rev-vdW-DF2": -0.69, "RPBE-D3": -0.44, "HSE06-D3": -0.01}, "agreement": "The 4 functionals agree on the sign. They span 0.68 eV, or 133% of r²SCAN+rVV10's value.", "in_r²SCAN+rVV10": {"geometry": {"about": "A bond here is a distance within 0.4 Å of the sum of two covalent radii, or 0.3 Å with H.", "binding": "1 of its O is bonded to 1 Ni of the surface.", "bonds_to_the_surface": {"adsorbate O to surface Ni (which had bonds to 5 O)": {"ang": [1.96], "bond_index_ICOBI": [0.31]}}, "height_of_its_lowest_O_over_the_outermost_Ni_and_O_ang": 2.01, "its_most_changed_bonds_free_and_adsorbed_ang": {"O–O": [[1.205, 1.231]]}, "largest_move_in_the_slab_but_for_H_ang": {"Ni": 0.05}, "shortest_distance_to_its_periodic_images_ang": 10.65}, "parts_of_the_energy_eV": {"straining_the_slab": 0.03, "straining_the_adsorbate": 0.03, "joining_the_two_in_those_shapes": -0.57}, "rVV10's_term_within_the_whole_eV": -0.14, "bader_charges_e": {"net_on_the_adsorbate's_atoms": -0.2, "at_its_closest_bonds_before_and_after": {"adsorbate O": [0.0, -0.15], "surface Ni (which had bonds to 5 O)": [1.25, 1.33]}}, "dipole_of_the_free_adsorbate_debye": 0.0, "shift_of_the_vacuum_level_on_adsorption_eV": 0.13, "moments_muB": {"free_adsorbate": 2.0, "clean_slab": 0.0, "slab_with_the_adsorbate": 2.0, "of_which_on_the_adsorbate_by_hirshfeld": 1.63, "sum_of_the_slab's_atoms'_sizes_clean_and_covered": [77.9, 77.7]}, "vibrations": {"about": "Harmonic and unscaled. The slab is fixed but for atoms bonded to the adsorbate (unless 6.5 or more times as heavy as their partner), so some modes are partly the slab's. The zero-point change is with all of it fixed. The adsorbed list has only modes with over 12% of their kinetic energy on the adsorbate. Modes against the surface are rough, and those under 100 cm⁻¹ aren't listed.", "free_per_cm": [1627], "adsorbed_per_cm": [1404, 385, 263, 217, 155, 130], "change_of_zero_point_energy_on_adsorption_eV": 0.04}, "other_relaxed_structures": [{"binding": "2 of its O are each bonded to 1 Ni of the surface.", "closest_bonds": ["adsorbate O to surface Ni (which had bonds to 5 O), 2.16 Å", "adsorbate O to surface Ni (which had bonds to 5 O), 2.16 Å"], "energy_from_the_same_zero_eV": -0.42}, {"binding": "It is split into O2 (with O from the slab, bonded to the surface's Ni) and O (bonded to the surface's Ni). Within the adsorbate 1 O–O bond opened. Within the slab 5 Ni–O bonds opened.", "energy_from_the_same_zero_eV": -0.5}], "structure": {"about": "In Å, from the slab's nearest atom, with z along the outward normal.", "cell_ang": [[11.737, 0.0, 0.0], [0.0, 11.737, 0.0], [0.0, 0.0, 21.0]], "adsorbate": ["O -0.02 0.00 1.96", "O -1.13 0.00 2.51"], "nearest_atoms_of_the_slab": ["Ni 0.00 0.00 0.00", "O -1.46 1.47 -0.06", "O -1.46 -1.47 -0.06", "O 1.48 1.47 -0.05", "O 1.48 -1.47 -0.05", "Ni -2.93 0.00 -0.04", "Ni 0.00 2.93 -0.06", "Ni 0.00 -2.93 -0.06", "Ni 2.94 0.00 -0.05", "O 0.02 0.00 -2.05"]}}, "orbital_levels_from_the_vacuum_eV": {"about": "A thin slab's edges differ from a thick crystal's, and may be those of either face. An empty level within 1.2 eV of the vacuum is left out.", "r²SCAN+rVV10": {"clean_slab_over_the_whole_zone": {"highest_filled": -4.78, "lowest_empty": -2.9}, "free_adsorbate": {"highest_filled": -7.38, "lowest_empty": -3.94}, "with_the_adsorbate_on_the_mesh": {"highest_filled": -4.91, "lowest_empty": -4.47, "shares_of_those_on_the_adsorbate": [0.0, 0.71]}}, "HSE06": {"clean_slab_over_the_whole_zone": {"highest_filled": -5.59, "lowest_empty": -2.0}, "free_adsorbate": {"highest_filled": -8.58, "lowest_empty": -3.29}, "with_the_adsorbate_on_the_mesh": {"highest_filled": -5.58, "lowest_empty": -4.14, "shares_of_those_on_the_adsorbate": [0.0, 0.81]}}}, "runs_below": "They are those on the slab with its adsorbate, and any that ran out of memory. The references' had like inputs, and are left out with their warnings. The first steps were stopped after six on purpose, which the DFT code can call a failure.", "run_times": ["relaxations with a learned potential, and not DFT (98 atoms): 18 s on one shared H100.", "search for poses with the learned potential PET-MAD-S 1.6.0 and D3 (98 atoms): 610 s on 16 vCPUs (AMD EPYC).", "r²SCAN+rVV10 first steps from several poses in the DFT code, 2 runs (98 atoms): 593 to 1,542 s each on 8 vCPUs (AMD EPYC, Intel Xeon).", "r²SCAN+rVV10 relaxation, 6 runs (98 atoms): 79 to 412 s each on 8 vCPUs (AMD EPYC, Intel Xeon).", "r²SCAN+rVV10 forces at displaced structures, for vibrations, in the DFT code (98 atoms): 845 s on 8 vCPUs (AMD EPYC).", "r²SCAN+rVV10 single point, 3 runs (98 atoms): 222 to 380 s each on 8 vCPUs (AMD EPYC).", "rev-vdW-DF2 and RPBE single points (98 atoms): 587 s on 8 vCPUs (Intel Xeon).", "HSE06 single point (98 atoms): 3,500 s on 8 vCPUs (Intel Xeon)."]}